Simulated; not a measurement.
{"material": "β-In₀.₅Ga₁.₅O₃/β-Al₀.₂₅In₀.₂₅Ga₁.₅O₃ on β-In₀.₅Ga₁.₅O₃(001)", "family": "junctions of β-Ga₂O₃'s alloys", "design": {"substrate": "beta-In0.5Ga1.5O3", "face": "001", "first": "beta-In0.5Ga1.5O3", "second": "beta-Al0.25In0.25Ga1.5O3"}, "junction": "β-In₀.₅Ga₁.₅O₃/β-Al₀.₂₅In₀.₂₅Ga₁.₅O₃ on β-In₀.₅Ga₁.₅O₃(001)", "structure": "β-gallia", "substrate": "β-In₀.₅Ga₁.₅O₃", "face": "(001)", "method": {"program": "dft", "version": "0.2.0 for most permittivities and relaxations of superlattices", "settings": "PAW at 520 eV. Each layer is relaxed in r²SCAN as a strained bulk crystal. Its band edges are those of a dielectric-dependent hybrid, which is PBE0 with its share of exact exchange set once to the inverse of the layer's electronic permittivity in r²SCAN. r²SCAN adds the shifts from a finer k-mesh and from spin–orbit coupling. The potentials at the atoms of an r²SCAN superlattice line up the two layers, whose middles are held while the interfaces relax, and the barriers are the mean of its two interfaces'."}, "check_against_measurements": {"summary": "The barrier for electrons was compared with 10 measured junctions of β-(Al,Ga)₂O₃ on β-Ga₂O₃ (Bhuiyan et al., 2020, 2021 and 2023; Wakabayashi et al., 2018), each a valence offset from photoemission plus measured gaps, with up to 52% Al, which was rounded to eighths. Its mean error was 0.07 eV in a value and 0.12 eV in a change between two junctions, but nine of the ten come from one laboratory and are uncertain by 0.15 to 0.2 eV, and four are on (100), which isn't offered here since its calculated value depends by up to 0.2 eV on where the alloy's cell is cut. The barrier for holes, on which the type of alignment rests, failed its check, and the face's effect, alloys with In or more Al, other substrates and the gaps are unchecked.", "properties": {"barrier for electrons": {"bar": "met", "least_change_taken_as_resolved": "0.2 eV"}}, "failed": {"barrier for holes": "an error in a change of 0.133 eV, against a bar of 0.06 and 0.125 for predicting no change"}}, "warnings": "An alloy is one small ordered cell, the interfaces are undoped, and the atoms don't vibrate. Whether a layer could be grown, or would relax its strain, separate or take another structure, is untested.", "definitions": "The barrier for electrons is the second layer's conduction edge less the first's, and that for holes is the first's valence edge less the second's. Of the four methods, the last is the result, and the only one that the check against measurements speaks of. The substrate only sets the lattice in the plane. Strain is positive under tension, against a lattice that in an alloy is interpolated linearly between calculated ones.", "barriers_from_the_first_layer_into_the_second_eV": {"r²SCAN": {"electrons": 0.179, "holes": -0.044}, "HSE06": {"electrons": 0.173, "holes": -0.04}, "dielectric-dependent hybrid": {"electrons": 0.201, "holes": 0.008}, "that hybrid with spin–orbit coupling": {"electrons": 0.201, "holes": 0.008}}, "calculated_alignment": "between straddling and staggered, as one barrier is under 0.1 eV", "layers": [{"material": "β-In₀.₅Ga₁.₅O₃", "is_an_ordered_model_of_an_alloy": true, "strains_along_the_cell_vectors_in_the_plane_percent": [0.0, 0.0], "principal_strains_in_the_plane_percent": [-0.0, -0.0], "strain_along_the_growth_percent": 0.23, "mean_bonds_A": {"In–O": 2.15, "Ga–O": 2.029, "Ga–O in tetrahedra": 1.851}, "electronic_permittivity_r2scan": 3.85, "share_of_exact_exchange": 0.26, "orbitals_of_the_edges_r2scan": {"valence": {"O 2p": 0.986, "Ga 3d": 0.011}, "conduction": {"O 2s": 0.296, "O 2p": 0.023, "In 5s": 0.194, "Ga 4s": 0.473, "Ga 4p": 0.011}}, "gap_eV": {"r²SCAN": 2.483, "HSE06": 3.593, "dielectric-dependent hybrid": 4.402, "that hybrid with spin–orbit coupling": 4.404}, "structure_before_relaxing_A": {"symbols": ["O", "O", "O", "O", "O", "O", "O", "O", "O", "O", "O", "O", "In", "Ga", "In", "Ga", "Ga", "Ga", "Ga", "Ga"], "cell": [[12.618, 0.0, 0.0], [0.0, 3.133, 0.0], [-1.314062, 0.0, 5.766163]], "positions": [[1.937423, 0.0, 0.634278], [8.246423, 1.5665, 0.634278], [5.920814, 0.0, 1.481904], [12.229814, 1.5665, 1.481904], [9.860841, 0.0, 2.519813], [3.551841, 1.5665, 2.519813], [1.443097, 0.0, 3.24635], [7.752097, 1.5665, 3.24635], [5.383124, 0.0, 4.284259], [-0.925876, 1.5665, 4.284259], [9.366514, 0.0, 5.131885], [3.057514, 1.5665, 5.131885], [7.915264, 0.0, 1.810575], [1.606264, 1.5665, 1.810575], [3.388673, 0.0, 3.955588], [9.697673, 1.5665, 3.955588], [11.212997, 0.0, 1.182063], [4.903997, 1.5665, 1.182063], [0.09094, 0.0, 4.5841], [6.39994, 1.5665, 4.5841]]}, "structure_after_relaxing_A": {"symbols": ["O", "O", "O", "O", "O", "O", "O", "O", "O", "O", "O", "O", "In", "Ga", "In", "Ga", "Ga", "Ga", "Ga", "Ga"], "cell": [[12.618, 0.0, 0.0], [0.0, 3.133, 0.0], [-1.318076, 0.0, 5.779317]], "positions": [[1.802547, 0.0, 0.587961], [8.313802, 1.5665, 0.564808], [5.789224, 0.0, 1.472639], [12.201341, 1.5665, 1.461822], [9.989844, 0.0, 2.61009], [3.438761, 1.5665, 2.374961], [1.310081, -0.0, 3.169227], [7.861164, 1.5665, 3.404355], [5.5107, 0.0, 4.306678], [-0.901416, 1.5665, 4.317494], [9.497378, 0.0, 5.191356], [2.986123, 1.5665, 5.214509], [7.916397, 0.0, 1.885526], [1.490235, 1.5665, 1.733614], [3.383527, 0.0, 3.893791], [9.80969, 1.5665, 4.045702], [11.250658, 0.0, 1.216442], [4.843946, 1.5665, 1.159934], [0.049266, 0.0, 4.562875], [6.455978, 1.5665, 4.619383]]}}, {"material": "β-Al₀.₂₅In₀.₂₅Ga₁.₅O₃", "is_an_ordered_model_of_an_alloy": true, "strains_along_the_cell_vectors_in_the_plane_percent": [1.92, 2.05], "principal_strains_in_the_plane_percent": [1.92, 2.05], "strain_along_the_growth_percent": -0.98, "mean_bonds_A": {"In–O": 2.156, "Al–O": 1.975, "Ga–O": 2.032, "Ga–O in tetrahedra": 1.86}, "electronic_permittivity_r2scan": 3.75, "share_of_exact_exchange": 0.267, "orbitals_of_the_edges_r2scan": {"valence": {"O 2p": 0.987, "Ga 3d": 0.01}, "conduction": {"O 2s": 0.296, "O 2p": 0.036, "In 5s": 0.117, "Al 3s": 0.04, "Ga 4s": 0.5, "Ga 4p": 0.011}}, "gap_eV": {"r²SCAN": 2.619, "HSE06": 3.726, "dielectric-dependent hybrid": 4.611, "that hybrid with spin–orbit coupling": 4.612}, "structure_before_relaxing_A": {"symbols": ["O", "O", "O", "O", "O", "O", "O", "O", "O", "O", "O", "O", "In", "Al", "Ga", "Ga", "Ga", "Ga", "Ga", "Ga"], "cell": [[12.618, 0.0, 0.0], [0.0, 3.133, 0.0], [-1.332558, 0.0, 5.613481]], "positions": [[1.935389, 0.0, 0.617483], [8.244389, 1.5665, 0.617483], [5.916061, 0.0, 1.442665], [12.225061, 1.5665, 1.442665], [9.852758, 0.0, 2.453091], [3.543758, 1.5665, 2.453091], [1.432684, 0.0, 3.16039], [7.741684, 1.5665, 3.16039], [5.369381, 0.0, 4.170816], [-0.939619, 1.5665, 4.170816], [9.350053, 0.0, 4.995998], [3.041053, 1.5665, 4.995998], [7.909457, 0.0, 1.762633], [1.600457, 1.5665, 1.762633], [3.375985, 0.0, 3.850848], [9.684985, 1.5665, 3.850848], [11.209206, 0.0, 1.150764], [4.900206, 1.5665, 1.150764], [0.076236, 0.0, 4.462717], [6.385236, 1.5665, 4.462717]]}, "structure_after_relaxing_A": {"symbols": ["O", "O", "O", "O", "O", "O", "O", "O", "O", "O", "O", "O", "In", "Al", "Ga", "Ga", "Ga", "Ga", "Ga", "Ga"], "cell": [[12.618, 0.0, 0.0], [0.0, 3.133, 0.0], [-1.373242, 0.0, 5.62456]], "positions": [[1.841942, 0.0, 0.676514], [8.214491, 1.5665, 0.453986], [5.725695, 0.0, 1.3716], [12.329604, 1.5665, 1.504117], [9.972174, 0.0, 2.534374], [3.39136, 1.5665, 2.377307], [1.398235, 0.0, 3.153238], [7.766918, 1.5665, 3.291929], [5.260945, 0.0, 4.083716], [-0.895056, 1.5665, 4.228646], [9.501276, 0.0, 5.095223], [2.996995, 1.5665, 4.933794], [7.873306, 0.0, 1.77549], [1.561047, 1.5665, 1.773845], [3.296743, 0.0, 3.799172], [9.785276, 1.5665, 3.959277], [11.35399, 0.0, 1.257122], [4.768219, 1.5665, 1.102688], [0.070519, 0.0, 4.498164], [6.233905, 1.5665, 4.375403]]}}], "superlattice": {"thicknesses_A": {"β-Al₀.₂₅In₀.₂₅Ga₁.₅O₃": 14.1, "β-In₀.₅Ga₁.₅O₃": 14.4}, "atoms_held": [1, 4, 7, 10, 13, 16, 19, 21, 23, 25, 26, 28, 31, 34, 37, 39, 41, 44, 46, 48, 51, 53, 54, 56, 58, 60, 63, 66, 69, 72, 75, 78, 80, 82, 85, 88, 91, 93, 95, 98], "structure_before_relaxing_A": {"symbols": ["O", "O", "O", "O", "O", "O", "O", "O", "O", "O", "O", "O", "O", "O", "O", "O", "O", "O", "O", "O", "O", "O", "O", "O", "O", "O", "O", "O", "O", "O", "In", "In", "In", "Al", "Al", "Al", "Ga", "Ga", "Ga", "Ga", "Ga", "Ga", "Ga", "Ga", "Ga", "Ga", "Ga", "Ga", "Ga", "Ga", "O", "O", "O", "O", "O", "O", "O", "O", "O", "O", "O", "O", "O", "O", "O", "O", "O", "O", "O", "O", "O", "O", "O", "O", "O", "O", "O", "O", "O", "O", "In", "In", "Ga", "Ga", "In", "In", "In", "Ga", "Ga", "Ga", "Ga", "Ga", "Ga", "Ga", "Ga", "Ga", "Ga", "Ga", "Ga", "Ga"], "cell": [[12.618, 0.0, 0.0], [0.0, 3.133, 0.0], [5.889705, 0.0, 28.509692]], "positions": [[1.841942, 0.0, 0.676514], [13.0867, 0.0, 6.301074], [11.713458, 0.0, 11.925634], [8.214491, 1.5665, 0.453986], [6.841249, 1.5665, 6.078546], [5.468007, 1.5665, 11.703106], [5.725695, 0.0, 1.3716], [4.352453, 0.0, 6.99616], [2.979211, 0.0, 12.62072], [12.329604, 1.5665, 1.504117], [10.956362, 1.5665, 7.128677], [9.58312, 1.5665, 12.753237], [9.972174, 0.0, 2.534374], [8.598932, 0.0, 8.158934], [7.22569, 0.0, 13.783494], [3.39136, 1.5665, 2.377307], [2.018118, 1.5665, 8.001867], [13.262876, 1.5665, 13.626427], [1.398235, 0.0, 3.153238], [12.642993, 0.0, 8.777798], [7.766918, 1.5665, 3.291929], [6.393676, 1.5665, 8.916489], [5.260945, 0.0, 4.083716], [3.887703, 0.0, 9.708276], [11.722944, 1.5665, 4.228646], [10.349702, 1.5665, 9.853206], [9.501276, 0.0, 5.095223], [8.128034, 0.0, 10.719783], [2.996995, 1.5665, 4.933794], [14.241753, 1.5665, 10.558354], [7.873306, 0.0, 1.77549], [6.500064, 0.0, 7.40005], [5.126822, 0.0, 13.02461], [1.561047, 1.5665, 1.773845], [12.805805, 1.5665, 7.398405], [11.432563, 1.5665, 13.022965], [3.296743, 0.0, 3.799172], [14.541501, 0.0, 9.423732], [9.785276, 1.5665, 3.959277], [8.412034, 1.5665, 9.583837], [11.35399, 0.0, 1.257122], [9.980748, 0.0, 6.881682], [8.607506, 0.0, 12.506242], [4.768219, 1.5665, 1.102688], [3.394977, 1.5665, 6.727248], [14.639735, 1.5665, 12.351808], [12.688519, 0.0, 4.498164], [11.315277, 0.0, 10.122724], [6.233905, 1.5665, 4.375403], [4.860663, 1.5665, 9.999963], [10.328404, 0.0, 17.53902], [9.010328, 0.0, 23.318337], [4.221659, 1.5665, 17.515867], [15.521583, 1.5665, 23.295184], [14.315081, 0.0, 18.423698], [12.997005, 0.0, 24.203015], [8.109198, 1.5665, 18.412881], [6.791122, 1.5665, 24.192198], [5.897701, 0.0, 19.561149], [17.197625, 0.0, 25.340466], [11.964618, 1.5665, 19.32602], [10.646542, 1.5665, 25.105337], [11.154014, 0.0, 14.340969], [9.835938, 0.0, 20.120286], [8.517862, 0.0, 25.899603], [5.087097, 1.5665, 14.576097], [16.387021, 1.5665, 20.355414], [15.068945, 1.5665, 26.134731], [15.354633, 0.0, 15.47842], [14.036557, 0.0, 21.257737], [12.718481, 0.0, 27.037054], [8.942517, 1.5665, 15.489236], [7.624441, 1.5665, 21.268553], [6.306365, 1.5665, 27.04787], [6.723311, 0.0, 16.363098], [5.405235, 0.0, 22.142415], [16.705159, 0.0, 27.921732], [12.830056, 1.5665, 16.386251], [11.51198, 1.5665, 22.165568], [10.193904, 1.5665, 27.944885], [16.442254, 0.0, 18.836585], [15.124178, 0.0, 24.615902], [10.016092, 1.5665, 18.684673], [8.698016, 1.5665, 24.46399], [13.22746, 0.0, 15.065533], [11.909384, 0.0, 20.84485], [10.591308, 0.0, 26.624167], [7.035623, 1.5665, 15.217444], [5.717547, 1.5665, 20.996761], [17.017471, 1.5665, 26.776078], [7.158515, 0.0, 18.167501], [5.840439, 0.0, 23.946818], [13.369803, 1.5665, 18.110993], [12.051727, 1.5665, 23.89031], [9.893199, 0.0, 15.734617], [8.575123, 0.0, 21.513934], [7.257047, 0.0, 27.293251], [3.681911, 1.5665, 15.791125], [14.981835, 1.5665, 21.570442], [13.663759, 1.5665, 27.349759]]}, "structure_after_relaxing_A": {"symbols": ["O", "O", "O", "O", "O", "O", "O", "O", "O", "O", "O", "O", "O", "O", "O", "O", "O", "O", "O", "O", "O", "O", "O", "O", "O", "O", "O", "O", "O", "O", "In", "In", "In", "Al", "Al", "Al", "Ga", "Ga", "Ga", "Ga", "Ga", "Ga", "Ga", "Ga", "Ga", "Ga", "Ga", "Ga", "Ga", "Ga", "O", "O", "O", "O", "O", "O", "O", "O", "O", "O", "O", "O", "O", "O", "O", "O", "O", "O", "O", "O", "O", "O", "O", "O", "O", "O", "O", "O", "O", "O", "In", "In", "Ga", "Ga", "In", "In", "In", "Ga", "Ga", "Ga", "Ga", "Ga", "Ga", "Ga", "Ga", "Ga", "Ga", "Ga", "Ga", "Ga"], "cell": [[12.618, 0.0, 0.0], [0.0, 3.133, 0.0], [5.889705, 0.0, 28.509692]], "positions": [[1.790146, 0.0, 0.639409], [13.0867, 0.0, 6.301074], [11.685102, 0.0, 11.911792], [8.322919, 1.5665, 0.501816], [6.841249, 1.5665, 6.078546], [5.433844, 1.5665, 11.71925], [5.756161, 0.0, 1.375225], [4.352453, 0.0, 6.99616], [2.982033, 0.0, 12.684261], [12.301435, 1.5665, 1.484147], [10.956362, 1.5665, 7.128677], [9.549211, 1.5665, 12.72725], [9.987203, 0.0, 2.544377], [8.598932, 0.0, 8.158934], [7.235127, 0.0, 13.793506], [3.371742, 1.5665, 2.383956], [2.018118, 1.5665, 8.001867], [13.252874, 1.5665, 13.547828], [1.385695, 0.0, 3.140344], [12.642993, 0.0, 8.777798], [7.769539, 1.5665, 3.304247], [6.393676, 1.5665, 8.916489], [5.255562, 0.0, 4.078879], [3.887703, 0.0, 9.708276], [11.727573, 1.5665, 4.239598], [10.349702, 1.5665, 9.853206], [9.501276, 0.0, 5.095223], [8.108315, 0.0, 10.711368], [2.996995, 1.5665, 4.933794], [14.258186, 1.5665, 10.556812], [7.894347, 0.0, 1.798851], [6.500064, 0.0, 7.40005], [5.14595, 0.0, 13.052373], [1.535689, 1.5665, 1.736145], [12.805805, 1.5665, 7.398405], [11.383102, 1.5665, 12.995575], [3.2756, 0.0, 3.795129], [14.541501, 0.0, 9.423732], [9.800641, 1.5665, 3.957424], [8.412034, 1.5665, 9.583837], [11.331731, 0.0, 1.214834], [9.980748, 0.0, 6.881682], [8.585176, 0.0, 12.498316], [4.776122, 1.5665, 1.156839], [3.394977, 1.5665, 6.727248], [14.675597, 1.5665, 12.332851], [12.688519, 0.0, 4.498164], [11.308572, 0.0, 10.110565], [6.233905, 1.5665, 4.375403], [4.864435, 1.5665, 9.999473], [10.339259, 0.0, 17.547201], [9.010328, 0.0, 23.318337], [4.236401, 1.5665, 17.519717], [15.521583, 1.5665, 23.295184], [14.315081, 0.0, 18.423698], [13.004597, 0.0, 24.187551], [8.109198, 1.5665, 18.412881], [6.78869, 1.5665, 24.184773], [5.897701, 0.0, 19.561149], [17.206562, 0.0, 25.345537], [11.964618, 1.5665, 19.32602], [10.646715, 1.5665, 25.103448], [11.179523, 0.0, 14.363219], [9.835938, 0.0, 20.120286], [8.510573, 0.0, 25.895617], [5.10458, 1.5665, 14.573821], [16.387021, 1.5665, 20.355414], [15.084513, 1.5665, 26.127527], [15.375171, 0.0, 15.491183], [14.036557, 0.0, 21.257737], [12.705566, 0.0, 26.99358], [8.953219, 1.5665, 15.505263], [7.624441, 1.5665, 21.268553], [6.334997, 1.5665, 27.060673], [6.723539, 0.0, 16.37132], [5.405235, 0.0, 22.142415], [16.755305, 0.0, 27.931023], [12.844792, 1.5665, 16.390732], [11.51198, 1.5665, 22.165568], [10.124988, 1.5665, 27.932936], [16.442254, 0.0, 18.836585], [15.131842, 0.0, 24.61468], [10.016092, 1.5665, 18.684673], [8.694179, 1.5665, 24.469096], [13.258546, 0.0, 15.081249], [11.909384, 0.0, 20.84485], [10.575683, 0.0, 26.626331], [7.04329, 1.5665, 15.23609], [5.717547, 1.5665, 20.996761], [17.046915, 1.5665, 26.777393], [7.15867, 0.0, 18.176987], [5.840439, 0.0, 23.946818], [13.370872, 1.5665, 18.120107], [12.051727, 1.5665, 23.89031], [9.913125, 0.0, 15.748177], [8.575123, 0.0, 21.513934], [7.28547, 0.0, 27.329944], [3.70495, 1.5665, 15.795151], [14.981835, 1.5665, 21.570442], [13.649446, 1.5665, 27.301599]]}}, "run_times": ["r²SCAN relaxation of a strained layer in the DFT code, 2 runs (20 atoms): 33 to 62 s each on 16 vCPUs (AMD EPYC, Intel Xeon).", "r²SCAN bands and permittivity of a strained layer in the DFT code, 2 runs (20 atoms): 82 to 84 s each on 16 vCPUs (AMD EPYC).", "r²SCAN, HSE06, dielectric-dependent hybrid and spin–orbit levels of a strained layer in the DFT code, 2 runs (20 atoms): 65 to 134 s each on 16 vCPUs (AMD EPYC, Intel Xeon).", "r²SCAN relaxation of the superlattice (100 atoms): 285 s on 16 vCPUs (Intel Xeon)."]}